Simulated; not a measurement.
{"formula": "ScMg2Pd2Zn2", "space_group": "C2/m", "property": "optical response and colour of a metal", "method": {"name": "r²SCAN", "program": "dft", "known_error": "In our tests on 21 metals, its reflectance near 633 nm missed the measured one by 4 percentage points in the median, but by 19 to 28 in copper, TiN and AuAl₂, and in an earlier test by 38 in VN."}, "notes": ["The spectrum is that of independent particles, without local fields or spin–orbit coupling. The free electrons' damping isn't calculated, but taken as 0.1 eV. The transitions between bands are smeared by 0.1 eV, and their lifetimes, which would smooth peaks and dips, are left out.", "A reflectance is a flat surface's at normal incidence, and the colour is that of its mirror reflection in daylight. They and ε are means over polarisations. The film is free-standing and has that mean ε, and the sunlight is AM1.5G. The sphere is far smaller than the wavelength, and a value for a range is a mean over photon energy.", "The lowest plasmon is taken as the first energy at which ε₁ rises through zero with an ε₂ under 2, or under 5 if that zero is sharp. The strongest peak of energy loss can lie far higher. Over 8 eV ε₁ often grazes zero, so the plasmon can be many eV wide, and another zero could have counted. Its energy hasn't been tested against measurement."], "values": {"unscreened_plasma_energy_of_free_electrons_eV": 6.03, "least_unscreened_plasma_energy_over_polarisations_eV": 5.72, "polarisation_of_plasmon_and_onset": "none, as they are those of the mean ε", "lowest_plasmon_eV": 11.63, "interband_onset_eV": null, "reflectance_percent": {"450 nm": 56, "550 nm": 65, "633 nm": 70, "650 nm": 70}, "permittivity_at_633_nm": {"ε1": -14, "ε2": 20}, "interband_ε2": {"0.5 eV": 30, "0.75 eV": 20, "1 eV": 23, "1.25 eV": 25, "1.5 eV": 36, "2 eV": 18, "3 eV": 11, "5 eV": 7.4}, "plasmonic_quality_−ε1/ε2_at_633_nm": 0.72, "colour_CIELAB": {"L*": 85, "a*": 1, "b*": 8, "C*": 8}, "sunlight_absorbed_by_an_opaque_piece_percent": 33, "daylight_through_a_10_nm_film_percent": 26, "width_of_hyperbolic_range_eV": 0.0, "absorption_of_a_small_sphere_in_water_um2_per_um3": {"400 to 700 nm": 19, "700 to 1350 nm": 4.5}, "mean_interband_ε2_from_800_to_2500_nm": 25}, "structure": {"cell": {"a": 7.802, "b": 4.511, "c": 7.121, "beta": 111.67}, "sites": [["Sc", "2a", 0, 0, 0], ["Mg", "4i", 0.4255, 0, 0.2745], ["Pd", "4i", 0.2843, 0, 0.8559], ["Zn", "4i", 0.1537, 0, 0.4614]], "relaxed_in": "r²SCAN", "starting_structure": "a calculated one from the Alexandria database"}, "ground_state": {"method": "r²SCAN", "program": "dft", "energy_above_hull_meV_per_atom": 70, "magnetic_order": "none"}, "notes_on_the_results": {"notes": ["The free electrons' plasma energy is 6.03 eV (6.2 along b, 6.2 along a and 5.7 perpendicular to the ab plane). The mean ε₁ first rises through zero at 1.27 eV, but with an ε₂ of 27 that is too damped to count as a plasmon. The lowest zero that is sharp, or has little loss, is the plasmon at 11.63 eV.", "Up to 8 eV, the mean ε₂ of the transitions between bands has local peaks of 36 at 1.5 eV and 7.8 at 4.9 eV. It is already over 1 at 0.3 eV, the lowest energy that is looked at, so no onset is given. A clear window, in which it stays under 1 just above the plasmon, is looked for only where the plasmon lies under 5 eV.", "At 633 nm, depending on the polarisation, the reflectance runs from 66 to 71%, a contrast of 5 points.", "The absorption of a small sphere of it in water has no strong, clear peak between 0.5 and 5 eV, but rises to 71 μm² per μm³ by 5 eV. The sphere's plasmon needs ε₁ near −3.5 and a small ε₂.", "From 1.24 eV to 1.41 eV, ε₁ is negative for one polarisation and positive for another. But to count as hyperbolic it has to be larger in size than ε₂ in both, and no such range is 0.05 eV wide. Within that stretch it comes nearest at 1.29 eV, where ε is −2.8 + 30i nearly perpendicular to the ab plane and 2.7 + 29i along b.", "The remaining notes are on the crystal's structure and ground state.", "The crystal's structure is within 0.1 Å of space group R-3m."]}, "run_times": {"this_property": ["r²SCAN single point with independent-particle optics (7 atoms, 540 k-points, 98 bands, k·p interpolation between the k-points): 1.8 min on 4 vCPUs (AMD EPYC)."]}}